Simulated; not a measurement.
{"formula": "K2LiAsI6", "space_group": "R-3", "property": "orbital make-up of the electronic states", "method": {"name": "r²SCAN+rVV10, with Löwdin's projections of the states", "program": "our DFT code", "known_error": "In our tests on 61 crystals, our DFT code and VASP agreed within 0.05 eV on a centre and 1 point on a share nine times in ten, but another choice of orbitals often changes a share by 10 to 60% of itself, and typically moves a centre by 0.1 eV, or by 0.3 for an early metal's d and 0.7 for a metal's p."}, "notes": ["Our DFT code projects the states on free atoms' orbitals, made orthogonal by Löwdin's method, and our own script averages over energy, so counts and shares are approximate.", "A shell's centre is the mean energy of the middle 80% of its filled states, over all its element's atoms, and its marks are the means around their 10% and 90% points. Its count includes its share of the bonds, so a formally empty shell has one too.", "Energies are from the valence-band top, and states are counted down to −17 eV. A shell may have gaps between its marks, so its centre is a mean and needn't be a level. Weight in a distant band can pull a mark far out, and the centre too.", "The shares of the highest filled and the lowest empty state are means over any states that are degenerate with them. Those within 0.3 eV can differ, since a flatter band nearby can outweigh that state.", "The rest of the states lies in shells that aren't named, such as most elements' outer s, or in no orbital, as between the atoms. Most metals' empty p shells aren't projected on, so their neighbours' counts and shares take in part of that weight.", "These states are calculated without spin–orbit coupling, which would split I 5p.", "The remaining notes are on the crystal's structure and ground state.", "The gap of a halide in r²SCAN+rVV10 is typically 25 to 35% too narrow, by our tests.", "With spin–orbit coupling a gap in r²SCAN+rVV10 is usually too narrow, so it needn't be nearer the real one than the gap without."], "values": {"filled_shells": {"K 3p": {"electrons_per_atom": 6.0, "centre_eV": -12.92, "lower_mark_eV": -13.0, "upper_mark_eV": -12.8}, "As 4s": {"electrons_per_atom": 2.0, "centre_eV": -9.94, "lower_mark_eV": -13.0, "upper_mark_eV": -2.2}, "As 4p": {"electrons_per_atom": 2.7, "centre_eV": null, "lower_mark_eV": null, "upper_mark_eV": -2.3}, "I 5p": {"electrons_per_atom": 5.4, "centre_eV": -1.27, "lower_mark_eV": -3.2, "upper_mark_eV": -0.3}}, "shares_within_0.3_eV_of_the_valence_band_top_percent": {"I 5p": 95, "As 4s": 4, "the rest": 1}, "shares_within_0.3_eV_of_the_conduction_band_bottom_percent": {"As 4p": 50, "I 5p": 32, "the rest": 18}, "shares_of_the_highest_filled_state_percent": {"I 5p": 93, "As 4s": 6, "the rest": 1}, "shares_of_the_lowest_empty_state_percent": {"As 4p": 50, "I 5p": 27, "the rest": 23}}, "structure": {"cell": {"a": 8.179, "c": 19.044}, "sites": [["K", "6c", 0, 0, 0.2414], ["Li", "3a", 0, 0, 0], ["As", "3b", 0, 0, 0.5], ["I", "18f", 0.012, 0.4275, 0.2518]], "relaxed_in": "r²SCAN+rVV10", "starting_structure": "a calculated one from the Alexandria database"}, "ground_state": {"method": "r²SCAN+rVV10", "program": "our DFT code", "energy_above_hull_meV_per_atom": 43, "magnetic_order": "none"}, "notes_on_the_results": {"notes": ["Part of As 4p lies far down, among the s bands, which pull its lower mark down to −9.5 eV, and can pull its centre too, which comes out at −3.95 eV, so neither is given as a value.", "The highest energy at which K 3p holds most of the states is −12.77 eV, with no empty range between that and the next filled states.", "The remaining notes are on the crystal's structure and ground state.", "The crystal's relaxation began in space group R3 with 10 atoms in the primitive cell, and ended within 0.03 Å of the higher symmetry of space group R-3."]}, "run_times": {"this_property": ["Our DFT code, r²SCAN+rVV10 single point with density of states (10 atoms, 4×4×4 k-mesh, 9×9×9 k-mesh for the density of states): 80 s on 16 vCPUs (Intel Xeon)."]}}